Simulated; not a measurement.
{"formula": "Y2Ni5Si4", "space_group": "Fmmm", "property": "relaxed structure and formation energy", "method": {"name": "r²SCAN", "program": "dft", "known_error": "On alloys and other crystals with few anions or none in our tests, it missed measured formation enthalpies by 0.05 eV per atom and volumes by 1.5% on average. Its competing phases and elements may have used any of our builds. Put on one zero, their energies agreed within 0.13 meV per atom in nine of ten, but about one magnetic run in fifty ended in another state."}, "notes": ["A learned potential took the relaxation's first steps, and DFT finished it. No distortion of lower symmetry was looked for, except any that an order of spins or orbitals brings, so the crystal may be unstable against one.", "The hull is built from a list of measured and predicted phases of these elements, in the same method. Most of those were relaxed by a learned potential and then loosely by DFT, which in a few left the potential's cell as it was.", "In our tests the cohesive energies of 22 transition metals missed by 0.4 eV per atom on average, and a compound carries its elements' errors in proportion.", "The states at the Fermi level are averaged over about 0.1 eV.", "A label such as Ni1 counts that element's sites, in the structure's order.", "The formation energy is relative to hcp Y (ferromagnetic in r²SCAN, unlike the real metal; the moments lower that metal by about 40 meV per Y atom), ferromagnetic fcc Ni and diamond Si.", "Our list of phases has no other structure of this formula, so none was compared."], "values": {"formation_energy_eV_per_atom": -0.716, "energy_above_hull_meV_per_atom": 103, "cohesive_energy_eV_per_atom": 5.28, "band_gap_eV": 0.0, "states_at_fermi_level_per_eV_per_atom": 0.62, "unenhanced_sommerfeld_coefficient_mJ_per_K2_per_mol_of_atoms": 1.47, "density_g_per_cm3": 6.03, "volume_Å3_per_atom": 14.62, "magnetic_order": "none", "dimensions_of_bonding": 3, "is_polar": false, "nearest_neighbours_Å": {"Ni–Si": 2.22, "Y–Si": 3.0}, "neighbours": {"Y": "8 Si (4 at 3.00, 2 at 3.21 and 2 at 3.32 Å), 10 Ni (4 at 3.03 and 6 at 3.23 Å) and 1 Y at 3.68 Å", "Ni1": "4 Si at 2.22 Å, 4 Ni at 2.66 Å and 4 Y at 3.23 Å", "Ni2": "4 Si at 2.36 Å, 4 Ni (2 at 2.65 and 2 at 2.66 Å) and 4 Y at 3.23 Å", "Ni3": "4 Si at 2.24 Å, 2 Ni at 2.65 Å and 4 Y at 3.03 Å", "Si": "5 Ni (1 at 2.22, 2 at 2.24 and 2 at 2.36 Å), 3 Si (1 at 2.78 and 2 at 3.22 Å) and 4 Y (2 at 3.00, 1 at 3.21 and 1 at 3.32 Å)"}, "lowest_mixture_of_other_formulas": [{"formula": "YNi3Si2", "space_group": "C2/m", "share_of_atoms": 0.545, "formation_energy_eV_per_atom": -0.774, "structure_is_from": "Alexandria"}, {"formula": "YNi2Si2", "space_group": "I4/mmm", "share_of_atoms": 0.455, "formation_energy_eV_per_atom": -0.873, "structure_is_from": "the Materials Project"}], "energy_above_that_mixture_meV_per_atom": 103}, "structure": {"cell": {"a": 5.309, "b": 9.209, "c": 13.159}, "sites": [["Y", "8i", 0, 0, 0.3603], ["Ni", "4a", 0, 0, 0], ["Ni", "8e", 0.25, 0.25, 0], ["Ni", "8f", 0.25, 0.25, 0.25], ["Si", "16m", 0, 0.1512, 0.1317]], "relaxed_in": "r²SCAN", "before_relaxation": {"source": "a calculated one from the Alexandria database", "space_group": "Fmmm", "cell": {"a": 5.351, "b": 9.223, "c": 13.302}, "sites": [["Y", "8i", 0, 0, 0.3603], ["Ni", "4a", 0, 0, 0], ["Ni", "8e", 0.25, 0.25, 0], ["Ni", "8f", 0.25, 0.25, 0.25], ["Si", "16m", 0, 0.1489, 0.1326]]}}, "notes_on_the_results": {"notes": ["Weak moments appear on a coarse mesh of k-points, but not on the finest."]}, "run_times": {"relaxation_and_ground_state": ["The learned potential PET-OMat, first guess at the structure, which DFT may not use (11 atoms): 10 s on 4 vCPUs (AMD EPYC).", "r²SCAN single point, 7 runs (11 atoms): from 11 s (240 k-points, light settings) to 58 s (256 k-points, spin-polarised, light settings) on 4 vCPUs (Intel Xeon), summing to 3.9 min.", "r²SCAN single point, 7 runs (spin-polarised): from 11 s (11 atoms, 240 k-points, light settings) to 58 s (22 atoms, 128 k-points, light settings) on 16 vCPUs, summing to 3.0 min.", "r²SCAN relaxation, 2 runs (11 atoms, 245 k-points, spin-polarised, 6 steps): 19 to 21 s each on 16 vCPUs.", "r²SCAN single point with band energies (11 atoms, 324 k-points, bands at 218 k-points): 13 s on 16 vCPUs (AMD EPYC).", "Together these used 78 vCPU-minutes."]}}